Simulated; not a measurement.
{"series": "Capture at the (-3/-4) level of defects on a site of Y in bixbyite Y₂O₃", "what_changes": "the atom that is put in", "about": "These values are gathered from the members' own records, and the series may have further members that aren't given here. A pair of members is compared in the methods that have both. The methods disagree on it if two put it in opposite orders, each by more than any stated margin, and it's otherwise too close to tell if one is within that margin. Signs are counted likewise. A percentage is null where the mean size is within the margin. Agreement between methods doesn't show that they're right.", "quantities": [{"quantity": "the level above the valence band, in eV", "methods_and_checks": ["DFT, in supercells of 120 to 224 sites, with the screened hybrid HSE06, r²SCAN with 1/ε∞ of exact exchange (DD-r²SCAN), the middle-range hybrid HISS and plain r²SCAN. Each has its own band edges and its own curves, along the line between the two charges' minima. A small v is a vacancy. HSE06's levels passed their lab check, missing 55 measured ones, mostly in Si, Ge and GaN, by 0.13 eV on average (10% of the gap), while HISS's and r²SCAN's failed it. HSE06's differences within a host missed by 0.14 eV, nearly their own mean size, its only three in oxides were about 0.4 eV too shallow, and no gate oxide or silicon nitride was checked."], "members": [{"member": "Sb_Y", "note": "It lies on site 2 of Y's 2 kinds (6 O at a mean 2.28 Å in the crystal). -3 is never the stable charge. Its own record has further notes. In Sb_Y(-3), Sb has left its site. In Sb_Y(-4), Sb has left its site. The search for starts, in HSE06 or r²SCAN, met a state well under its own lowest Sb_Y(-4), at this charge or another, in which the host had rearranged further or another defect had formed. That state wasn't taken as a start.", "HSE06": 5.01, "DD-r²SCAN": 5.8, "HISS": 5.7, "r²SCAN": 4.33}, {"member": "Bi_Y", "note": "It lies on site 1 of Y's 2 kinds (6 O at a mean 2.28 Å in the crystal). -3 is never the stable charge. Its own record has further notes. In Bi_Y(-4), Bi has left its site. The search for starts, in HSE06 or r²SCAN, met a state well under its own lowest Bi_Y(-4), at this charge or another, in which the host had rearranged further or another defect had formed. That state wasn't taken as a start.", "HSE06": 5.19, "DD-r²SCAN": 5.94, "HISS": 5.85, "r²SCAN": 4.45}], "agreement": {"margin": 0.03, "all methods": {"on_each_member's_sign": {"agree": 2, "disagree": 0}, "on_each_pair's_order": {"agree": 1, "disagree": 0}}, "DD-r²SCAN against HSE06": {"on_each_member's_sign": {"agree": 2, "disagree": 0}, "on_each_pair's_order": {"agree": 1, "disagree": 0}, "mean_difference": 0.77, "mean_absolute_difference_as_percent_of_the_mean_size": 15.1, "mean_absolute_difference_in_changes_between_members_as_percent_of_their_mean_size": 22.2}, "HISS against HSE06": {"on_each_member's_sign": {"agree": 2, "disagree": 0}, "on_each_pair's_order": {"agree": 1, "disagree": 0}, "mean_difference": 0.675, "mean_absolute_difference_as_percent_of_the_mean_size": 13.2, "mean_absolute_difference_in_changes_between_members_as_percent_of_their_mean_size": 16.7}, "r²SCAN against HSE06": {"on_each_member's_sign": {"agree": 2, "disagree": 0}, "on_each_pair's_order": {"agree": 1, "disagree": 0}, "mean_difference": -0.71, "mean_absolute_difference_as_percent_of_the_mean_size": 13.9, "mean_absolute_difference_in_changes_between_members_as_percent_of_their_mean_size": 33.3}}}, {"quantity": "the mean of the two charges' relaxation energies, in eV", "methods_and_checks": ["DFT, in supercells of 120 to 224 sites, with the screened hybrid HSE06, r²SCAN with 1/ε∞ of exact exchange (DD-r²SCAN), the middle-range hybrid HISS and plain r²SCAN. Each has its own band edges and its own curves, along the line between the two charges' minima. A small v is a vacancy. These missed their lab check: 20 in HSE06, mostly in GaN, were too large by 0.17 eV on average (53% of their mean), as an offset and not a factor, though changes within a host were good to 28%."], "members": [{"member": "Sb_Y", "note": "It lies on site 2 of Y's 2 kinds (6 O at a mean 2.28 Å in the crystal). -3 is never the stable charge. Its own record has further notes. In Sb_Y(-3), Sb has left its site. In Sb_Y(-4), Sb has left its site.", "HSE06": 1.03, "DD-r²SCAN": 1.06, "HISS": 1.08, "r²SCAN": 0.99}, {"member": "Bi_Y", "note": "It lies on site 1 of Y's 2 kinds (6 O at a mean 2.28 Å in the crystal). -3 is never the stable charge. Its own record has further notes. In Bi_Y(-4), Bi has left its site.", "HSE06": 1.06, "DD-r²SCAN": 1.09, "HISS": 1.12, "r²SCAN": 0.99}], "agreement": {"margin": 0.03, "all methods": {"on_each_member's_sign": {"agree": 2, "disagree": 0}, "on_each_pair's_order": {"agree": 0, "disagree": 0, "too_close_to_tell": 1}}, "DD-r²SCAN against HSE06": {"on_each_member's_sign": {"agree": 2, "disagree": 0}, "on_each_pair's_order": {"agree": 0, "disagree": 0, "too_close_to_tell": 1}, "mean_difference": 0.03, "mean_absolute_difference_as_percent_of_the_mean_size": 2.9, "mean_absolute_difference_in_changes_between_members_as_percent_of_their_mean_size": 0.0}, "HISS against HSE06": {"on_each_member's_sign": {"agree": 2, "disagree": 0}, "on_each_pair's_order": {"agree": 0, "disagree": 0, "too_close_to_tell": 1}, "mean_difference": 0.055, "mean_absolute_difference_as_percent_of_the_mean_size": 5.3, "mean_absolute_difference_in_changes_between_members_as_percent_of_their_mean_size": 33.3}, "r²SCAN against HSE06": {"on_each_member's_sign": {"agree": 2, "disagree": 0}, "on_each_pair's_order": {"agree": 0, "disagree": 0, "too_close_to_tell": 1}, "mean_difference": -0.055, "mean_absolute_difference_as_percent_of_the_mean_size": 5.3, "mean_absolute_difference_in_changes_between_members_as_percent_of_their_mean_size": 100.0}}}, {"quantity": "the classical barrier to capturing an electron, in eV, where the level is in the gap and the curves give one under 2.5", "methods_and_checks": ["DFT, in supercells of 120 to 224 sites, with the screened hybrid HSE06, r²SCAN with 1/ε∞ of exact exchange (DD-r²SCAN), the middle-range hybrid HISS and plain r²SCAN. Each has its own band edges and its own curves, along the line between the two charges' minima. A small v is a vacancy. These missed their lab check: half of 16 in HSE06 were 0.12 to 2.3 eV where the measured activation energy is under 0.09, so a high one doesn't show that the real capture is slow."], "members": [{"member": "Sb_Y", "note": "It lies on site 2 of Y's 2 kinds (6 O at a mean 2.28 Å in the crystal). -3 is never the stable charge. Its own record has further notes. In Sb_Y(-3), Sb has left its site. In Sb_Y(-4), Sb has left its site.", "HSE06": 0.04, "DD-r²SCAN": 0.0, "HISS": 0.03}, {"member": "Bi_Y", "note": "It lies on site 1 of Y's 2 kinds (6 O at a mean 2.28 Å in the crystal). -3 is never the stable charge. Its own record has further notes. In Bi_Y(-4), Bi has left its site.", "HSE06": 0.09, "DD-r²SCAN": 0.01, "HISS": 0.07}]}]}